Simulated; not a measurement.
{"formula": "CuGa2O4", "space_group": "P4_122", "property": "magnetic ground state among collinear orders", "method": {"name": "r²SCAN", "program": "dft", "known_error": "On insulators without a U in our tests, it told rightly whether a magnet has a net moment or is an antiferromagnet in 124 of 135, missed measured ordered moments by 0.4 μB on average, and gave an order to 9 of 22 that really have none. Its competing phases and elements may have used any of our builds. Put on one zero, their energies agreed within 0.13 meV per atom in nine of ten, but about one magnetic run in fifty ended in another state."}, "notes": ["The moments are spins alone, and a site's is that within a sphere whose radius is about 0.4 of its atom's shortest bond.", "A label such as O1 counts that element's sites, in the structure's order."], "caution": "Some of these results are doubtful; see the notes after them.", "values": {"magnetic_order": "antiferromagnetic", "kind_of_order_is_decided_in_this_method": true, "net_moment_μB_per_formula_unit": 0.0, "site_moments_μB": {"Cu": [0.68, -0.68], "O1": [0.07, -0.07], "O2": [0.06, -0.06]}, "list_of_orders": [{"order": "the ground state's order (spins opposed in all of the Cu–Cu pairs at 2.92 Å, none at 5.06 Å and all at 5.26 Å)", "energy_meV_per_magnetic_atom": -18.8}, {"order": "spins opposed in half of the Cu–Cu pairs at 2.92 Å, half at 5.06 Å and none at 5.26 Å", "energy_meV_per_magnetic_atom": -18.6}, {"order": "spins opposed in none of the Cu–Cu pairs at 2.92 Å, all at 5.06 Å and all at 5.26 Å", "energy_meV_per_magnetic_atom": -18.4}, {"order": "spins opposed in none of the Cu–Cu pairs at 2.92 Å, half at 5.06 Å and half at 5.26 Å", "energy_meV_per_magnetic_atom": -9.2}, {"order": "parallel spins", "energy_meV_per_magnetic_atom": 0}]}, "structure": {"cell": {"a": 5.744, "c": 8.684}, "sites": [["Cu", "4a", 0, 0.2407, 0], ["Ga", "4b", 0.5, 0.2415, 0], ["Ga", "4c", 0.2552, 0.2552, 0.375], ["O", "8d", 0.0149, 0.2569, 0.7391], ["O", "8d", 0.257, 0.4832, 0.9901]], "relaxed_in": "r²SCAN", "starting_structure": "a calculated one from the Open Quantum Materials Database"}, "ground_state": {"method": "r²SCAN", "program": "dft", "energy_above_hull_meV_per_atom": 41}, "notes_on_the_results": {"notes": ["By their coarse meshes of k-points, the list's energies can be several meV off.", "Another structure of this formula, one from the Materials Project in space group Imma, lies 6 meV per atom below the crystal.", "Spins are opposed in all of the Cu–Cu pairs at 2.92 Å.", "This is the lowest state found from nine collinear starts. The list's distances and energies, per Cu, are from rougher runs with fewer k-points, on the structure relaxed from parallel spins. With the two compared states relaxed and with the full k-points, this state lies 18.9 meV per Cu below parallel spins. The list leaves out further states, from +0.6 up.", "Without a U, the gap in r²SCAN of a compound with moments on an open d shell can be several times too narrow."]}}